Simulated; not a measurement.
{"formula": "Na2LiAlSb2", "space_group": "Ibam", "property": "band gap", "method": {"name": "HSE06, without phonons or spin–orbit coupling, but for the values that name the coupling", "program": "dft", "known_error": "In our tests on 150 semiconductors to which it gave 1 to 4 eV, HSE06 missed the measured gap by 0.3 eV on average, and was up to about 1 eV too narrow in ionic ones."}, "notes": ["HSE06's band edges were sought on its k-mesh, at points where the ground state's bands lie at or near their edges, and where its own levels pointed to a narrower gap. So a place that symmetry doesn't fix is usually taken from those bands, and is only rough.", "The change that spin–orbit coupling makes to the gap is from HSE06 made self-consistent with it.", "In our tests on 16 gaps under 4 eV, HSE06 with the coupling was 0.2 eV narrower than measured on average, and it can be 1 eV narrower in an ionic crystal.", "Coordinates of k are in the reciprocal axes of the conventional cell."], "structure": {"cell": {"a": 6.241, "b": 14.727, "c": 6.5}, "sites": [["Na", "8j", 0.2355, 0.1742, 0], ["Li", "4a", 0, 0, 0.25], ["Al", "4b", 0.5, 0, 0.25], ["Sb", "8j", 0.2325, 0.39, 0]], "relaxed_in": "r²SCAN+rVV10", "starting_structure": "a calculated one from the Alexandria database"}, "values": {"band_gap_eV": 1.08, "gap_type": "indirect", "valence_top_at": "Γ", "conduction_bottom_at": "near k = (0, 1, 0.14)", "least_direct_gap_eV": 1.36, "least_direct_gap_at": "zone-boundary point k = (0, 1, 0)", "band_gap_with_spin_orbit_eV": 0.88, "least_direct_gap_with_spin_orbit_eV": 1.21}, "ground_state": {"method": "r²SCAN+rVV10", "program": "dft", "energy_above_hull_meV_per_atom": 0, "band_gap_eV": 0.91, "band_gap_with_spin_orbit_eV": 0.72, "magnetic_order": "none"}, "run_times": {"this_property": ["HSE06 single point with band energies, 2 runs (12 atoms): 7 s (16 k-points, bands at 1 k-point) and 29 s (64 k-points, bands at 3 k-points) on 16 vCPUs (Intel Xeon).", "HSE06+SOC single point with band energies (12 atoms, 16 k-points, bands at 1 k-point): 58 s on 16 vCPUs (Intel Xeon).", "Together these used 25 vCPU-minutes."]}}